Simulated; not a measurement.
{"formula": "HgCdSe2", "space_group": "Cm", "property": "surface energy and band edges", "of": {"face": "(0 1 0)", "termination": "HgCdSe2, with HgCdSe2 at 2.17 Å beneath it as cut"}, "method": {"name": "r²SCAN+rVV10 on a slab, with HSE06 for the band edges that are marked so", "program": "dft", "known_error": "In our tests on ten faces, ionisation energies were on average 0.4 eV off in HSE06 and 0.8 in r²SCAN, and up to 1.1 and 1.7 too low (MgO), and seven faces' affinities 0.3 and 0.4 eV off on average, and up to 0.9 and 1.2; the surface energy is untested."}, "notes": ["The cut breaks 3.8 Cd–Se (2.64 Å) and 3.8 Hg–Se (2.66 Å) bonds per nm², for the two new faces together.", "The slab is bare and stoichiometric. A learned potential (PET-OMat) chose its cut and starting positions, from which r²SCAN+rVV10 relaxed it, with its middle held. A reconstruction may have been missed.", "The remaining notes are on the crystal's structure and ground state.", "With spin–orbit coupling a gap in r²SCAN+rVV10 is usually too narrow, so it needn't be nearer the real one than the gap without."], "caution": "Some of these results are doubtful; see the notes after them.", "values": {"surface_energy_J_per_m2": 0.38, "ionisation_energy_eV": 5.71, "electron_affinity_eV": 5.57, "ionisation_energy_hse06_eV": 5.97, "electron_affinity_hse06_eV": 5.34, "gap_at_face_eV": 0.14, "tensile_surface_stress_averaged_over_directions_N_per_m": 0.3, "outer_atoms_move_out_from_slab_middle_A": {"Hg": -0.58, "Cd": -0.55, "Se": 0.22}}, "structure": {"cell": {"a": 14.368, "b": 4.334, "c": 7.486, "beta": 100.07}, "sites": [["Hg", "2a", 0, 0, 0], ["Hg", "2a", 0.2498, 0, 0.747], ["Cd", "2a", 0.5001, 0, 0.4979], ["Cd", "2a", 0.7504, 0, 0.2469], ["Se", "2a", 0.1885, 0, 0.0624], ["Se", "2a", 0.4379, 0, 0.8098], ["Se", "2a", 0.6865, 0, 0.5573], ["Se", "2a", 0.9371, 0, 0.3139]], "relaxed_in": "r²SCAN+rVV10", "starting_structure": "a calculated one from the Alexandria database", "slab": {"atoms": 64, "thickness_A": 17.3, "surface_cell": {"a": 7.49, "b": 14.37, "gamma": 100.1}}}, "ground_state": {"method": "r²SCAN+rVV10", "program": "dft", "energy_above_hull_meV_per_atom": 17, "magnetic_order": "none"}, "notes_on_the_results": {"notes": ["The values leave out spin–orbit coupling, which takes the crystal's gap from 0.14 to 0.00 eV, and can move both band edges. If it inverts the bands, the real face may have states that cross the gap.", "The remaining notes are on the crystal's structure and ground state.", "In r²SCAN+rVV10, a gap as narrow as this crystal's is often half the real one, or less."]}, "run_times": {"this_property": ["The learned potential PET-OMat, first guess at the structure, which DFT may not use (8 atoms): 9 s on 4 vCPUs (AMD EPYC).", "The learned potential PET-OMat, screening and relaxations of candidate slabs, 5 runs (at most 128 atoms): from 26 s (1 face) to 5.5 min (16 faces) on 16 vCPUs, summing to 8.1 min.", "r²SCAN+rVV10 relaxation in a fixed cell, 8 runs (6 k-points, cell with vacuum): from 43 s (40 atoms, 4 steps) to 2.7 min (64 atoms, 7 steps) on 16 vCPUs (AMD EPYC), summing to 13 min.", "r²SCAN+rVV10 single point, 31 runs: from 11 s (8 atoms, 128 k-points) to 4.8 min (48 atoms, 56 k-points, cell with vacuum) on 16 vCPUs (AMD EPYC), summing to 39 min.", "r²SCAN+rVV10 single point, 3 runs (8 atoms): from 29 s (126 k-points) to 38 s (128 k-points) on 4 vCPUs (AMD EPYC), summing to 98 s.", "r²SCAN+rVV10 single point with band energies, 4 runs (64 atoms, cell with vacuum): from 3.2 min (8 k-points, bands at 17 k-points) to 4.0 min (14 k-points, bands at 15 k-points) on 16 vCPUs (AMD EPYC), summing to 14 min.", "r²SCAN+rVV10 single point with band energies, 2 runs (8 atoms, bands at 1 k-point): 14 s (72 k-points) and 14 s (80 k-points) on 4 vCPUs (AMD EPYC).", "HSE06 single point, 5 runs: from 26 s (8 atoms, 72 k-points) to 6.2 min (40 atoms, 6 k-points, cell with vacuum) on 16 vCPUs (AMD EPYC), summing to 18 min.", "HSE06 single point with band energies (8 atoms, 72 k-points, bands at 5 k-points): 56 s on 16 vCPUs (AMD EPYC).", "Together these used 25 vCPU-hours.", "These runs were for 8 cuts of its faces together."]}}